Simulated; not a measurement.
{"formula": "Ag2BeGeS4", "space_group": "I-4", "property": "point defect", "of": {"defect": "Fe on Ge's site"}, "method": {"name": "HSE06 supercell at one k-point, with the atoms held where r²SCAN left them after a search in PBEsol, and corrected for its size", "program": "VASP 6.6.1, with our DFT code for the band gap and the permittivities, and pydefect 0.10.1 for the correction", "known_error": "Twelve levels of V to Ni in five semiconductors, none an oxide or halide, lay 0.2 eV too near the valence band on average and up to 0.75."}, "notes": ["Charges from +2 to −4 were calculated, in a supercell of 48 atoms whose images lie 10.2 Å apart. There, at one mean-value k-point, away from Γ, VASP relaxed 32 defect structures with PBEsol, and then, with r²SCAN, the best at each charge that the defect held. A relaxation stops, often at its first step in the second functional, once it is predicted to gain under 4 meV more in the first or 8 meV in the second, and that gain is counted. One that runs out of steps may have up to 50 meV left. The size correction (after Kumagai and Oba) uses a static permittivity of 8.9 to 9.1 by axis.", "VASP then ran HSE06 on six of the defect's structures and on the perfect cell, with the atoms held. Those are the states that were stable in r²SCAN or might become so, and the hybrid hasn't tested any other charge. The valence-band top is the perfect cell's highest level, moved by r²SCAN's step from its k-point to the true top, and the gap of 2.7 eV is HSE06's by our DFT code.", "Only the nearest neighbours are listed, so longer bonds may be left out.", "The remaining notes are on the crystal's structure and ground state.", "r²SCAN puts Cu's and Ag's filled d levels too high, so such a compound's gap is typically 0.6 to 1.1 eV too narrow, and can close."], "caution": "Some of these results are doubtful; see the notes after them.", "values": {"host_band_gap_eV": 2.66, "stable_charges": null, "transition_levels": [{"charges": "+1/0", "above_valence_band_eV": null, "below_conduction_band_eV": null}, {"charges": "0/-1", "above_valence_band_eV": 0.49, "below_conduction_band_eV": 2.17}, {"charges": "-1/-2", "above_valence_band_eV": 2.09, "below_conduction_band_eV": 0.57}]}, "structure": {"cell": {"a": 5.67, "c": 9.837}, "sites": [["Ag", "2a", 0, 0, 0], ["Ag", "2c", 0, 0.5, 0.25], ["Be", "2b", 0, 0, 0.5], ["Ge", "2d", 0, 0.5, 0.75], ["S", "8g", 0.194, 0.2426, 0.6193]], "relaxed_in": "r²SCAN", "starting_structure": "a calculated one, made by putting other elements into a structure from the Materials Project or the Crystallography Open Database and relaxing it with the learned potential PET-OMat"}, "ground_state": {"method": "r²SCAN", "program": "our DFT code", "energy_above_hull_meV_per_atom": 0, "magnetic_order": "none"}, "notes_on_the_results": {"notes": ["A carrier is widely spread in the hybrid. In so small a cell its exchange with itself and the size correction then make its level too deep, so that isn't settled.", "As the Fermi level rises through the gap, the defect's charge seems to go from +1 to 0, then −1, then −2. (+1/0) isn't settled, and came out 0.00 eV above the valence-band top and 2.66 eV below the conduction-band bottom. (0/−1) lies 0.49 eV above the valence-band top and 2.17 eV below the conduction-band bottom. (−1/−2) lies 2.09 eV above the valence-band top and 0.57 eV below the conduction-band bottom.", "Counting from the valence-band top, the study from r²SCAN's energies, in the same gap, has (+1/0) at 0.42 eV; (0/−1) at 0.88 eV; (−1/−2) at 2.49 eV. Not all of that study's levels are settled.", "At a charge of −2, with four unpaired electrons and 94% of the atoms' spin on one Fe, it has 4 S at 2.31 Å, where Ge had 4 S at 2.23 Å. At a charge of −1, with five unpaired electrons and 84% of the atoms' spin on one Fe, it has 4 S at 2.28 Å, where Ge had 4 S at 2.23 Å. At a charge of 0, with four unpaired electrons and 86% of the atoms' spin on one Fe, it has 4 S at 2.26 Å, where Ge had 4 S at 2.23 Å. At a charge of +1, with three unpaired electrons and 80% of the atoms' spin on one Fe, it has 4 S at 2.22 Å, where Ge had 4 S at 2.23 Å.", "At a charge of +1 a carrier has a wide orbital, which in so small a cell gains up to 0.14 eV too much by exchange with itself, so it may be bound that much less.", "At a charge of −4 at least one starting structure didn't settle, or rearranged the whole cell, and is left out. Where Fe has a partly filled d or f shell, its levels are less sure, since its structures and spins are r²SCAN's, and a hybrid too can misplace such a shell.", "HSE06 often makes so wide a gap too narrow, by a few tenths of an eV or, in the widest, by over 2 eV, so levels may lie further from one edge or both than is given, and one just inside the true gap may be missed."]}, "run_times": {"this_property": ["Our DFT code, r²SCAN single point (8 atoms, 4×4×4 k-mesh): 5 s on 4 vCPUs (AMD EPYC).", "Our DFT code, HSE06 single point with band energies (8 atoms, 4×4×4 k-mesh, bands at 2 k-points): 28 s on 16 vCPUs (AMD EPYC).", "Our DFT code, r²SCAN single point with band energies (8 atoms, 5×5×5 k-mesh, bands at 4 k-points): 7 s on 4 vCPUs (AMD EPYC).", "Our DFT code, r²SCAN DFPT Γ-point phonons, permittivity and Born charges with their ground state (8 atoms, 5×5×5 k-mesh, further k-points of its own for the field's response): 27 s on 16 vCPUs (AMD EPYC).", "pydefect, finite-size charge corrections, 39 runs: 2 to 3 s each on 4 vCPUs, summing to 92 s.", "Its runs, timed or not, include those on the perfect crystal, and the semilocal search for the defect's structures."]}}